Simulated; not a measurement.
{"title": "GeCl₄(g) → GeCl₃* + Cl*, at whichever two nearby dimer atoms give the lowest path (bare Ge and bare Ge) on Ge(001)-2×1", "sort": "dissociative adsorption", "process": "epitaxy on Ge from the vapour, or its doping, pretreatment or contamination", "equation": "GeCl₄(g) → GeCl₃* + Cl*", "surface": "Ge(001)-2×1: rows of dimers, eight to a cell. It is clean. The site is whichever two nearby dimer atoms give the lowest path (Ge and Ge), which are bare. In the equation, * marks a group on the surface.", "molecules": ["germanium tetrachloride"], "series": [{"series": "dissociative adsorption, as the reaction changes (crystal: Ge; face: (001)-2×1; cover of the other sites: none; at whichever two nearby dimer atoms give the lowest path (bare Ge and bare Ge))", "what_changes": "the reaction", "here": "GeCl₄(g) → GeCl₃* + Cl*"}, {"series": "dissociative adsorption, as the crystal changes (reaction: GeCl₄(g) → GeCl₃* + Cl*; face: (001)-2×1; cover of the other sites: none; site: whichever two nearby dimer atoms give the lowest path)", "what_changes": "the crystal", "here": "Ge, at whichever two nearby dimer atoms give the lowest path (bare Ge and bare Ge)"}], "method": {"slab": "The slab has 7 atomic layers, and was built at the bulk's r²SCAN+rVV10 lattice constants. Its lowest two layers are held, as is the underside's ending of H. The top's reconstruction and cover were chosen, and weren't tested against others. For this record DFT relaxed all but the 64 held atoms of the slab's 144 (Ge₁₁₂H₃₂), in a periodic cell of 16.00 by 16.00 Å at 90° (2.56 nm²) that is 27.5 Å high.", "dft": "Plane-wave PAW DFT in our DFT code, with a cutoff of 510 eV (around which the plane waves fade out), the single k-point (0.25, 0.25), Gaussian smearing of 0.02 eV and a dipole correction. Each gas is one molecule in a box, at the same cutoff. Structures were converged on r²SCAN+rVV10's own forces, to 0.03 eV/Å unless a doubt says otherwise, by our optimiser, in which a learned potential only chooses the next point. Each energy is then a single point with a search for lower electronic states, magnetic ones included. The values in HSE06-D3(BJ), rev-vdW-DF2 and RPBE are such single points on r²SCAN+rVV10's structures, and not those methods' own minima or saddles. RPBE has no dispersion term, so can put a state that dispersion binds, as it does a large adsorbed molecule, far too high.", "search": "Paths were searched with the potential PET-MAD (PET-MAD-S 1.6, learned from r²SCAN without spin), with D3(BJ) added. From 10 choices of reacting atoms it relaxed 112 poses with the bonds half made, tried to climb from 16 of them to saddles, and drove the bonds from 10 other starts, and found 6 paths, repeats included. The choices were of these sorts: the two halves go to the two atoms of one dimer; the two halves go to neighbouring atoms of two dimers in one row; the two halves go to facing atoms of two dimer rows; the two halves go to opposite ends of two neighbouring dimers. 3 of the lowest paths were then tried in DFT. The record gives one that runs downhill from the gas if there is one, and otherwise the lowest, preferring those without side reactions. Each saddle has a negative curvature in DFT, and was followed down on both sides. A lower path, or another reaction altogether, may exist. Any barrier between the gas and the path's start wasn't searched for in DFT.", "zero_point_terms": "They are harmonic, from the vibrations of 13 atoms at and around the reacting bonds, with all the others held. Each is for r²SCAN+rVV10's own states, and needn't suit a method whose value is between others. ", "warnings": "The optimiser's points go through the program's interface for dynamics, which can warn of a trajectory's energy whenever the search jumps to an unrelated structure. A real change of electronic state at a given structure shows against its single point, and is then listed as a doubt."}, "known_errors": ["This sort of step missed our check against measurements. Against 3 measured activation energies of hydrides' and HCl's sticking on Si(001) and Ge(001), with zero-point terms added and the lowest of our mechanisms for each, r²SCAN+rVV10 was off by 0.33 eV on average (98% of their mean size), and too low in each. On the same structures the error was 0.26 eV (77%) in HSE06-D3(BJ), 0.21 eV (62%) in rev-vdW-DF2, 0.19 eV (57%) in RPBE. An apparent activation energy of sticking is only a rough measure of the saddle's energy from the gas.", "In 94 random steps of this kind, a second search with two to four times the tries found a path more than 0.1 eV lower, or one with no barrier, in 6, where barriers averaged 1.0 eV. Six slower ones hadn't ended, and neither search can find a mechanism that wasn't among its routes.", "On our structures, mostly of non-metals, VASP's single points repeated 133 of r²SCAN+rVV10's barriers to 0.008 eV on average (1% of their mean size), and 159 reaction energies to 0.012 eV (1%). A finer k-mesh moved such values by under 0.01 eV on average (under 1%), and by 0.17 eV at most.", "Energies are electronic ones, extrapolated to no smearing, with no zero-point, thermal or entropy terms and no spin–orbit coupling. They hold for this slab and coverage, and the slab's size wasn't varied for this case."], "doubts": ["Some of these results are doubtful; see the notes after them."], "reacting_bonds": {"site_and_mechanism": "the two halves go to facing atoms of two dimer rows", "bonds_to_form": ["Ge145–Ge10", "Cl146–Ge11"], "bonds_to_break": ["Ge145–Cl146"]}, "outcome": "One saddle was found on the path.", "values": [{"quantity": "barrier", "definition": "The energy of the saddle less that of the path's start.", "eV": {"r²SCAN+rVV10": 0.19, "HSE06-D3(BJ)": 0.2, "rev-vdW-DF2": 0.16, "RPBE": 0.18}, "agreement": "The slab's 3 methods with dispersion span 0.04 eV, or 21% of r²SCAN+rVV10's value.", "zero_point_term_to_add_eV": {"r²SCAN+rVV10": -0.01}}, {"quantity": "saddle's energy from the gas", "definition": "The energy of the saddle less that of the reactants apart. It's negative where the saddle lies below the gas's level.", "eV": {"r²SCAN+rVV10": -0.27, "HSE06-D3(BJ)": -0.45, "rev-vdW-DF2": -0.27, "RPBE": 0.47}, "agreement": "The slab's 3 methods with dispersion agree on the sign, and span 0.18 eV, or 67% of r²SCAN+rVV10's value. RPBE, without dispersion, has the opposite sign to r²SCAN+rVV10.", "zero_point_term_to_add_eV": {"r²SCAN+rVV10": 0.0}}, {"quantity": "reverse barrier", "definition": "The energy of the saddle less that of the path's end.", "eV": {"r²SCAN+rVV10": 1.79, "HSE06-D3(BJ)": 1.72, "rev-vdW-DF2": 1.67, "RPBE": 1.51}, "agreement": "The slab's 3 methods with dispersion span 0.12 eV, or 7% of r²SCAN+rVV10's value.", "zero_point_term_to_add_eV": {"r²SCAN+rVV10": -0.01}}, {"quantity": "largest rise", "definition": "Each method's own largest rise from one state to a later one, between the reactants and the products, among the states that it calculated. In r²SCAN+rVV10 it's from the path's start to the saddle.", "eV": {"r²SCAN+rVV10": 0.19, "HSE06-D3(BJ)": 0.2, "rev-vdW-DF2": 0.16, "RPBE": 0.47}, "agreement": "The slab's 3 methods with dispersion span 0.04 eV, or 21% of r²SCAN+rVV10's value.", "zero_point_term_to_add_eV": {"r²SCAN+rVV10": -0.01}}, {"quantity": "adsorption energy", "definition": "The energy of the path's start less that of the reactants apart. It's negative where the gas binds, before it reacts. Only places near the reacting sites were searched.", "eV": {"r²SCAN+rVV10": -0.46, "HSE06-D3(BJ)": -0.65, "rev-vdW-DF2": -0.43, "RPBE": 0.29}, "agreement": "The slab's 3 methods with dispersion agree on the sign, and span 0.22 eV, or 48% of r²SCAN+rVV10's value. RPBE, without dispersion, has the opposite sign to r²SCAN+rVV10.", "zero_point_term_to_add_eV": {"r²SCAN+rVV10": 0.01}}, {"quantity": "reaction energy", "definition": "The energy of the path's end less that of the reactants apart. It's negative where the step releases energy. The product is the minimum in which this path ends, and may not be the lowest.", "eV": {"r²SCAN+rVV10": -2.07, "HSE06-D3(BJ)": -2.17, "rev-vdW-DF2": -1.94, "RPBE": -1.04}, "agreement": "The slab's 3 methods with dispersion agree on the sign, and span 0.23 eV, or 11% of r²SCAN+rVV10's value. RPBE, without dispersion, has the same sign as r²SCAN+rVV10.", "zero_point_term_to_add_eV": {"r²SCAN+rVV10": 0.01}}, {"quantity": "reaction energy to the lowest product found", "definition": "The same equation's energy, to the lowest product of a separate search over sites and conformers, which a learned potential proposed and DFT relaxed. No path to that product was calculated. This case's series take this value. Its route or site, before it relaxed: the two halves go to the two atoms of one dimer. In it Ge11 is bonded to Cl146, Ge23, Ge27 and Ge12; Ge12 is bonded to Ge145, Ge24, Ge28 and Ge11; Ge145 is bonded to Cl148, Cl147, Cl149 and Ge12; Cl146 is bonded to Ge11.", "eV": {"r²SCAN+rVV10": -2.46, "HSE06-D3(BJ)": -2.67, "rev-vdW-DF2": -2.24, "RPBE": -1.39}, "agreement": "The slab's 3 methods with dispersion agree on the sign, and span 0.43 eV, or 17% of r²SCAN+rVV10's value. RPBE, without dispersion, has the same sign as r²SCAN+rVV10."}], "rate_constants": {"about": "log₁₀ of rates in s⁻¹ over one saddle at one site, by harmonic transition-state theory. Each takes its method's energies, and r²SCAN+rVV10's quantum vibrations of the atoms that the zero-point terms cover, with those under 50 cm⁻¹ raised to that. The spread is that of the methods with dispersion. It isn't the whole error, since tunnelling, other paths, anharmonic motion and the other atoms' entropy are left out. None is given where a barrier is too low for the theory, or from a molecule that the method binds by under 3kT. They haven't been checked against measurements, and aren't rates of growth or etching.", "tables": [{"of": "From the gas over the saddle. It's for a free site and an ideal gas at 1 Torr, and holds while adsorbed molecules mostly desorb again. None is given where they would mostly fill the site.", "rates": [{"celsius": 300, "log10_per_second": {"r²SCAN+rVV10": 3.2, "HSE06-D3(BJ)": null, "rev-vdW-DF2": 3.2, "RPBE": -3.3}}, {"celsius": 400, "log10_per_second": {"r²SCAN+rVV10": 3.0, "HSE06-D3(BJ)": 4.3, "rev-vdW-DF2": 3.0, "RPBE": -2.6}, "spread_in_decades": 1.3}, {"celsius": 500, "log10_per_second": {"r²SCAN+rVV10": 2.8, "HSE06-D3(BJ)": 4.0, "rev-vdW-DF2": 2.8, "RPBE": -2.0}, "spread_in_decades": 1.2}]}, {"of": "From the path's start over the saddle. The molecule can desorb instead, so this doesn't rank gases by how readily they react.", "rates": [{"celsius": 300, "log10_per_second": {"r²SCAN+rVV10": 10.5, "HSE06-D3(BJ)": 10.5, "rev-vdW-DF2": 10.8, "RPBE": null}, "spread_in_decades": 0.3}, {"celsius": 400, "log10_per_second": {"r²SCAN+rVV10": 10.8, "HSE06-D3(BJ)": 10.7, "rev-vdW-DF2": 11.0, "RPBE": null}, "spread_in_decades": 0.3}, {"celsius": 500, "log10_per_second": {"r²SCAN+rVV10": 11.0, "HSE06-D3(BJ)": 10.9, "rev-vdW-DF2": 11.2, "RPBE": null}, "spread_in_decades": 0.3}]}, {"of": "Backwards from the path's end over the saddle. ", "rates": [{"celsius": 300, "log10_per_second": {"r²SCAN+rVV10": -3.3, "HSE06-D3(BJ)": -2.7, "rev-vdW-DF2": -2.2, "RPBE": -0.8}, "spread_in_decades": 1.1}, {"celsius": 400, "log10_per_second": {"r²SCAN+rVV10": -1.0, "HSE06-D3(BJ)": -0.4, "rev-vdW-DF2": 0.0, "RPBE": 1.2}, "spread_in_decades": 1.0}, {"celsius": 500, "log10_per_second": {"r²SCAN+rVV10": 0.8, "HSE06-D3(BJ)": 1.2, "rev-vdW-DF2": 1.6, "RPBE": 2.6}, "spread_in_decades": 0.8}]}]}, "states": {"about": "All of these are r²SCAN+rVV10's, unless a key names another method. An atom's number is its place in the cell, and a bonded neighbour is any atom within about 1.3 times the sum of the covalent radii, which at a saddle can be a mere contact. Energies count from the surface before the step, with any arriving gas far away. An imaginary wavenumber is from DFT's curvature along a direction that the optimiser's model gave, so its size is a lower limit. Bader's charges are left out where their basins were doubtful, and on a slab with covalent bonds between like atoms, where their signs can mislead. Löwdin's are on another scale, and are too positive by the electrons that their orbitals miss, as their mean shows. A slab's gap and edges are those of the whole thin slab at its k-points, surface states and underside included, so they aren't the material's own. Those points omit Γ, so they can overstate even the slab's gap, and serve only to compare states. Where a molecule has no bound empty level, its LUMO is a state of its box. The dipole is the whole cell's, and is positive where its positive end is on top.", "in_order": [{"state": "the surface before the step", "is": "a minimum", "bonded_neighbours_Å": {"Ge10": "Ge22 2.53, Ge9 2.53, Ge26 2.53", "Ge11": "Ge27 2.44, Ge23 2.44, Ge12 2.53"}, "loewdin_charges_e": {"Ge10": -0.09, "Ge11": 0.2, "mean of all atoms": 0.03}, "gap_eV": {"r²SCAN+rVV10": 0.72, "HSE06-D3(BJ)": 1.07}, "band_edges_from_the_vacuum_eV": {"r²SCAN+rVV10": {"highest_filled": -5.14, "lowest_empty": -4.41}, "HSE06-D3(BJ)": {"highest_filled": -5.23, "lowest_empty": -4.15}}, "dipole_e_Å": -0.1}, {"state": "the arriving gas", "is": "a molecule of GeCl₄", "lengths_Å": {"Ge145–Cl146": 2.11}, "bonded_neighbours_Å": {"Ge145": "Cl146 2.11, Cl147 2.11, Cl148 2.11, Cl149 2.11", "Cl146": "Ge145 2.11"}, "loewdin_charges_e": {"Ge145": 1.06, "Cl146": -0.19, "mean of all atoms": 0.06}, "homo_lumo_gap_eV": {"r²SCAN+rVV10": 5.29, "HSE06-D3(BJ)": 6.33}}, {"state": "the path's start", "is": "a minimum", "energy_eV": -0.46, "lengths_Å": {"Ge145–Ge10": 4.54, "Cl146–Ge11": 3.73, "Ge145–Cl146": 2.12}, "bonded_neighbours_Å": {"Ge10": "Ge9 2.52, Ge22 2.53, Ge26 2.53", "Ge11": "Ge27 2.44, Ge23 2.44, Ge12 2.53", "Ge145": "Cl148 2.11, Cl149 2.11, Cl146 2.12, Cl147 2.14", "Cl146": "Ge145 2.12"}, "loewdin_charges_e": {"Ge10": -0.11, "Ge11": 0.19, "Ge145": 1.04, "Cl146": -0.17, "mean of all atoms": 0.03}, "gap_eV": {"r²SCAN+rVV10": 0.72, "HSE06-D3(BJ)": 1.07}, "dipole_e_Å": 0.04}, {"state": "the saddle", "is": "a saddle", "energy_eV": -0.27, "lengths_Å": {"Ge145–Ge10": 3.15, "Cl146–Ge11": 3.19, "Ge145–Cl146": 2.17}, "angles_deg": {"Cl146–Ge145–Ge10": 74, "Ge145–Cl146–Ge11": 168}, "imaginary_wavenumber_per_cm": 63, "bonded_neighbours_Å": {"Ge10": "Ge26 2.50, Ge22 2.50, Ge9 2.51", "Ge11": "Ge27 2.45, Ge23 2.45, Ge12 2.54", "Ge145": "Cl148 2.14, Cl149 2.15, Cl147 2.15, Cl146 2.17", "Cl146": "Ge145 2.17"}, "loewdin_charges_e": {"Ge10": -0.1, "Ge11": 0.2, "Ge145": 0.98, "Cl146": -0.19, "mean of all atoms": 0.03}, "gap_eV": {"r²SCAN+rVV10": 0.71, "HSE06-D3(BJ)": 1.06}, "dipole_e_Å": -0.39}, {"state": "the path's end", "is": "a minimum", "energy_eV": -2.07, "lengths_Å": {"Ge145–Ge10": 2.47, "Cl146–Ge11": 2.22, "Ge145–Cl146": 4.41}, "bonded_neighbours_Å": {"Ge10": "Ge26 2.44, Ge22 2.45, Ge145 2.47, Ge9 2.51", "Ge11": "Cl146 2.22, Ge23 2.47, Ge27 2.47, Ge12 2.60", "Ge145": "Cl149 2.13, Cl148 2.19, Cl147 2.29, Ge10 2.47", "Cl146": "Ge11 2.22"}, "loewdin_charges_e": {"Ge10": 0.01, "Ge11": 0.28, "Ge145": 0.76, "Cl146": -0.3, "mean of all atoms": 0.03}, "gap_eV": {"r²SCAN+rVV10": 0.65, "HSE06-D3(BJ)": 0.98}, "dipole_e_Å": -0.48, "other_bonds_since_the_reactants": "Ge14–Cl147 formed"}]}, "structures": {"about": "Positions in Å of the reacting groups and the atoms that hold them, with the vacuum along +z. The slab is periodic in its plane, so two bonded atoms may be printed a cell apart. The minima and saddles are r²SCAN+rVV10's.", "the path's start": "Ge9 0.97 8.00 14.90; Ge10 3.35 7.99 15.74; Ge11 8.99 8.00 14.92; Ge12 11.38 8.01 15.74; Ge14 3.03 12.00 14.92; Ge22 3.91 6.13 14.13; Ge23 8.08 5.87 14.14; Ge26 3.92 9.86 14.13; Ge27 8.10 10.13 14.12; Ge145 5.58 10.82 18.51; Cl146 6.48 9.27 17.37; Cl147 5.08 12.46 17.25; Cl148 3.81 10.11 19.41; Cl149 6.95 11.49 19.98", "the saddle": "Ge9 0.91 8.00 14.89; Ge10 3.31 8.01 15.63; Ge11 9.00 8.00 14.92; Ge12 11.39 8.00 15.75; Ge14 3.02 12.00 14.94; Ge22 3.92 6.11 14.12; Ge23 8.10 5.87 14.12; Ge26 3.92 9.90 14.10; Ge27 8.11 10.13 14.11; Ge145 4.91 8.47 18.31; Cl146 6.41 8.12 16.78; Cl147 3.84 10.32 18.17; Cl148 3.76 6.76 18.90; Cl149 6.15 8.81 20.02", "the path's end": "Ge9 0.73 8.01 14.90; Ge10 3.24 8.04 15.07; Ge11 8.81 8.00 15.28; Ge12 11.35 8.01 15.83; Ge14 3.03 11.96 15.11; Ge22 4.00 5.93 14.07; Ge23 8.15 5.92 14.15; Ge26 3.92 10.04 13.87; Ge27 8.13 10.08 14.14; Ge145 3.36 8.87 17.40; Cl146 7.69 8.02 17.20; Cl147 3.99 11.07 17.39; Cl148 1.28 9.00 18.05; Cl149 4.45 8.13 19.08"}, "notes_on_the_results": {"doubts": ["One of the potential's lowest adsorbed complexes reacted as DFT relaxed it, by this step or another, so there may be a way with no barrier, or a deeper well before the saddle."]}, "run_times": ["relaxations with the learned potential PET-MAD and D3(BJ) (144 atoms): 27 s on 8 vCPUs (AMD EPYC).", "r²SCAN+rVV10 relaxation in our DFT code, with the learned potential PET-MAD choosing the steps, 8 runs (144 to 152 atoms): 70 to 1,769 s each on 16 vCPUs (AMD EPYC, Intel Xeon).", "r²SCAN+rVV10 single point in our DFT code, with a search for lower electronic states, 10 runs (144 to 149 atoms): 153 to 1,420 s each on 16 vCPUs (AMD EPYC, Intel Xeon).", "search for the step's paths with the learned potential PET-MAD and D3(BJ) (149 atoms): 2,582 s on 16 vCPUs (Intel Xeon).", "r²SCAN+rVV10 relaxation of a molecule in our DFT code, with the learned potential PET-MAD choosing the steps (5 atoms): 18 s on 8 vCPUs (AMD EPYC).", "r²SCAN+rVV10 single point of a molecule in our DFT code, with a search for lower electronic states (5 atoms): 20 s on 8 vCPUs (AMD EPYC).", "r²SCAN+rVV10 search for saddles and their ends in our DFT code, with the learned potential PET-MAD choosing the steps (149 atoms): 4,480 s on 16 vCPUs (Intel Xeon).", "rev-vdW-DF2 single point of a molecule in our DFT code, with a search for lower electronic states (5 atoms): 14 s on 8 vCPUs (AMD EPYC).", "RPBE single point of a molecule in our DFT code, with a search for lower electronic states (5 atoms): 8 s on 8 vCPUs (AMD EPYC).", "HSE06-D3(BJ) single point of a molecule in our DFT code, with a search for lower electronic states (5 atoms): 18 s on 8 vCPUs (AMD EPYC).", "rev-vdW-DF2 single point in our DFT code, with a search for lower electronic states, 2 runs (144 to 149 atoms): 159 to 325 s each on 16 vCPUs (AMD EPYC, Intel Xeon).", "RPBE single point in our DFT code, with a search for lower electronic states, 2 runs (144 to 149 atoms): 130 to 172 s each on 16 vCPUs (AMD EPYC).", "HSE06-D3(BJ) single point in our DFT code, with a search for lower electronic states (144 atoms): 44 s on one H200.", "rev-vdW-DF2 single points on 3 structures in our DFT code, with a search for lower electronic states (149 atoms): 579 s on 16 vCPUs (AMD EPYC).", "RPBE single points on 3 structures in our DFT code, with a search for lower electronic states (149 atoms): 1,041 s on 16 vCPUs (Intel Xeon).", "HSE06-D3(BJ) single points on 3 structures in our DFT code, with a search for lower electronic states (149 atoms): 120 s on one H100.", "r²SCAN+rVV10 force constants by finite differences in our DFT code, 4 runs (144 to 149 atoms): 1,836 to 5,770 s each on 16 vCPUs (AMD EPYC, Intel Xeon).", "r²SCAN+rVV10 force constants by finite differences in our DFT code (5 atoms): 67 s on 8 vCPUs (AMD EPYC).", "search for the lowest product with the learned potential PET-MAD and D3(BJ) (149 atoms): 441 s on 16 vCPUs (AMD EPYC).", "HSE06-D3(BJ) single point in our DFT code, with a search for lower electronic states (149 atoms): 40 s on one H100."]}